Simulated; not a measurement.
{"formula": "RuAsTe", "space_group": "P2_1/c", "property": "self-trapping of a carrier as a small polaron", "of": {"carrier": "hole"}, "method": {"name": "r²SCAN supercell at one k-point, searched from several distortions in PBEsol, with the carrier's self-interaction avoided by taking its energy from an orbital of the distorted, neutral cell and its forces from a run with a twentieth of it", "program": "VASP 6.6.1, with our DFT code for the permittivities", "known_error": "In 34 cases in oxides and halides, of which only three were free holes, it agreed with measurement on whether a carrier traps itself."}, "notes": ["A starting distortion around a single atom was calculated for Ru, Te and As. Much of the valence-band top lies on Ru.", "The values leave out spin–orbit coupling."], "caution": "The crystal's structure or ground state is in some doubt; see the notes after the results.", "values": {"trapping_energy_eV": 0.0}, "structure": {"cell": {"a": 6.396, "b": 6.327, "c": 6.439, "beta": 113.39}, "sites": [["Ru", "4e", 0.215, 0.009, 0.2056], ["As", "4e", 0.1462, 0.1436, 0.8309], ["Te", "4e", 0.344, 0.6247, 0.134]], "relaxed_in": "r²SCAN", "starting_structure": "a calculated one from the Materials Project"}, "ground_state": {"method": "r²SCAN", "program": "our DFT code", "energy_above_hull_meV_per_atom": 0, "magnetic_order": "none"}, "notes_on_the_results": {"notes": ["The supercell has 48 atoms, and its images lie 9.5 Å apart. In that cell, at one mean-value k-point, away from Γ, VASP relaxed six starting distortions with PBEsol, in which none bound the hole, and then the likeliest of them with r²SCAN. In r²SCAN, at that k-point, the undistorted cell's highest filled orbital is 72% on Ru, 17% on Te and 11% on As, counting only what lies within spheres about the atoms.", "No self-trapped hole was found. From the likeliest starting structure it spread too far to count as localised in both functionals, even when the forces that it exerts on the atoms were artificially increased. So the trapping energy is given as 0. A large polaron, wider than the cell, isn't ruled out.", "The remaining notes are on the crystal's structure and ground state.", "Without spin–orbit coupling, a narrow gap in r²SCAN of a compound of Sb, Te, Hg or Tl can be too wide as well as too narrow."]}, "run_times": {"this_property": ["Our DFT code, r²SCAN single point (12 atoms, 40 k-points): 11 s on 4 vCPUs (Intel Xeon 6975P-C).", "Our DFT code, r²SCAN DFPT Γ-point phonons, permittivity and Born charges with their ground state (12 atoms, 96 k-points, further k-points of its own for the field's response): 6 s on one H100 GPU."]}}